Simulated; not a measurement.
{"material": "amorphous SiO₂/largely crystalline HfO₂ with an oxide layer of 50% Ba and 50% Y", "family": "dipole layers between amorphous silica and largely crystalline hafnia", "design": {"dopant": "Y", "codopant": "Ba", "share": 50}, "added_cations_1e14_per_cm2": {"Ba": 3.63, "Y": 3.63}, "method": "Learned potentials made this structure. NEP89 quenched the two films, and PET-MAD relaxed them, and then, with every mass set to 25 u, melted the middle of the stack at 5000 K, held it at 3200 K for 4.5 ps, cooled it to 1400 K in 9 ps and then to 100 K, and relaxed it. r²SCAN at 500 eV (PAW, Γ point, dipole correction) then relaxed it for up to 12 steps, towards 0.12 eV/Å. Atoms tagged 0 stayed where the potentials put them, and those tagged 2 moved as one body. The undoped stacks' and crystalline oxides' values were calculated beforehand in the DFT code, with the same PAW files. A threshold shift is the vacuum step of a blank, which is the same stack with a layer of HfO₂, less this stack's.", "check_against_measurements": "This method missed its check: for six elements, differences between mean shifts were 0.32 V off, where 0.25 was allowed and predicting no change gives 0.44. That supports a large change's direction, and not its size. The other quantities are unchecked. No measured shift was compared for Ba. Measured with Y alone, in other stacks: −0.14 V for 0.1 nm of its oxide, and −0.22 V for 0.7 nm (Zheng et al., IEEE Transactions on Electron Devices, 2022).", "limits": "There is no silicon channel, gate metal or fixed charge, and the layer was put at the interface by hand. The potentials have no explicit long-range electrostatics. PET-MAD's energies favour large dipoles more than r²SCAN's do, so it probably exaggerates differences between layers. The slab's free faces can set its gap. The melt's height is fixed by an assumed volume for each oxide, which the added thickness mostly repeats.", "note": "This is one small glass. Its step scatters from glass to glass by 0.6 to 1.2 V, depending on the layer, so only the mean of many is a prediction. A state's shares are as the DFT code divides it among the atoms, and another division would give other shares.", "zero_of_the_shifts": "The blank only adds HfO₂ to HfO₂, which should shift nothing, yet its vacuum step lies 0.26 ± 0.05 V from that of the stack with no layer, for an unknown cause. So the zero of these shifts is unsure by about that much, and those from the blank were mostly more negative than the measured ones.", "threshold_shift_of_all_cells_V": {"mean": -1.091, "standard_error": 0.063, "cells": 128, "mean_from_the_stack_with_no_layer": -0.827}, "r2SCAN": {"vacuum_step_hafnia_less_silica_eV": -1.047, "slab_gap_eV": 4.263, "highest_filled_state_shares": {"Si": 0.05, "O": 0.94, "Hf": 0.0, "Y": 0.0, "Ba": 0.01}, "lowest_empty_state_shares": {"Si": 0.03, "O": 0.62, "Hf": 0.11, "Y": 0.06, "Ba": 0.18}, "threshold_shift_V": -0.345, "largest_force_left_eV_per_angstrom": 0.229, "dopants": {"Ba": {"effective_coordination_number": 5.58, "oxygen_bond_angstrom": 2.713, "share_of_its_oxygens_on_Si": 0.65, "share_of_its_oxygens_on_Hf": 0.29}, "Y": {"effective_coordination_number": 5.53, "oxygen_bond_angstrom": 2.25, "share_of_its_oxygens_on_Si": 0.11, "share_of_its_oxygens_on_Hf": 0.83}}, "Si_O_Si_bridges": 46, "oxygens_on_one_Si": 5, "O_O_bonds": 0}, "structure_from_the_learned_potentials": {"cell_angstrom": [10.5, 10.5, 29.0], "elements": "Si O O O O O O O O O Si Si O Si O O O O O Si O O Si Si Si O O Si O O O O O Si Si Si Si O O O Si O Si O O Si O Si O O O O O O O Si Si O O Si O Si Si O O Si O O O O O Si Hf Hf O Hf Hf O O O Hf O Hf O O O O O O O O O O O Hf Hf O O O O O O O O O O O Hf O O O Hf O Hf Hf O Hf O O Hf O Hf Hf O O Hf O O Hf O O Hf Hf O Hf O O O Hf O Hf O O Hf O O Y Ba O O O Ba O O Y Ba O Y Ba Y O O", "tags": "010010000000111110100001100110100011110101010110101010110010011000011110111212122212222222211122112221121221121212111212122211122111212111121221111111111111111111", "positions_angstrom": [[1.001, 0.464, 6.044], [0.882, 9.391, 9.829], [0.733, 9.462, 5.418], [10.414, 1.648, 5.703], [2.668, 8.894, 11.793], [9.079, 9.995, 8.382], [3.467, 5.588, 7.257], [7.79, 6.24, 5.056], [2.524, 7.428, 5.431], [0.857, 7.606, 7.369], [3.625, 1.691, 6.508], [9.263, 5.832, 5.639], [6.534, 1.508, 12.236], [4.078, 9.922, 11.898], [3.024, 2.38, 14.135], [7.467, 3.985, 12.009], [7.138, 6.645, 11.425], [1.061, 4.887, 7.606], [0.358, 10.424, 12.213], [0.24, 6.236, 7.999], [2.949, 3.075, 6.995], [9.174, 3.035, 7.736], [0.988, 7.881, 5.767], [7.888, 5.246, 11.073], [4.274, 3.552, 10.299], [4.939, 6.402, 5.108], [7.831, 2.153, 5.678], [0.047, 1.42, 11.613], [0.369, 6.372, 9.62], [4.55, 7.909, 7.189], [4.852, 2.185, 9.666], [6.599, 3.22, 7.736], [0.977, 0.293, 7.65], [2.572, 4.368, 7.869], [7.631, 2.408, 11.573], [0.065, 10.493, 8.948], [0.232, 6.333, 11.284], [7.456, 9.036, 10.279], [10.41, 6.859, 5.047], [5.292, 8.452, 11.877], [3.802, 6.824, 6.224], [7.823, 2.337, 9.953], [9.294, 2.764, 6.112], [8.02, 4.83, 9.494], [5.089, 1.95, 5.84], [6.373, 7.928, 10.813], [2.912, 4.072, 9.404], [7.906, 3.385, 8.713], [9.384, 5.551, 11.642], [3.947, 0.714, 7.742], [4.664, 10.21, 13.46], [9.305, 6.053, 7.263], [10.468, 1.267, 9.983], [6.349, 5.993, 7.218], [5.224, 4.796, 10.352], [2.755, 2.21, 12.543], [7.565, 9.588, 8.712], [6.233, 4.165, 5.282], [1.47, 5.698, 12.049], [6.339, 5.727, 5.612], [6.504, 0.295, 8.487], [4.962, 0.689, 9.054], [1.085, 9.186, 11.44], [2.498, 0.951, 5.597], [7.126, 8.416, 7.693], [6.422, 2.822, 6.149], [9.533, 4.225, 5.387], [0.165, 7.894, 11.786], [5.599, 7.371, 9.49], [9.1, 1.878, 12.202], [4.578, 10.144, 10.245], [5.906, 7.376, 7.924], [1.695, 2.778, 19.789], [8.622, 2.696, 19.715], [1.813, 4.204, 18.308], [8.759, 7.019, 23.524], [5.364, 8.189, 19.838], [1.755, 8.273, 21.94], [3.542, 9.463, 20.168], [1.758, 0.299, 22.135], [3.508, 9.686, 22.424], [5.258, 8.274, 21.942], [3.475, 5.453, 18.753], [0.011, 5.869, 23.948], [3.508, 3.062, 23.895], [8.758, 5.547, 22.138], [0.008, 8.309, 23.897], [5.256, 3.023, 21.939], [7.004, 3.061, 23.894], [7.007, 8.312, 23.9], [3.509, 0.622, 23.949], [10.381, 1.626, 20.048], [3.464, 6.893, 20.16], [7.201, 9.169, 16.103], [3.508, 4.434, 22.424], [0.008, 9.684, 22.426], [3.329, 9.921, 16.369], [6.963, 6.931, 20.043], [0.009, 3.061, 23.893], [7.007, 0.622, 23.953], [1.758, 3.024, 21.939], [5.402, 9.399, 18.149], [10.497, 4.131, 20.189], [3.509, 5.872, 23.951], [1.644, 9.31, 18.284], [8.757, 8.274, 21.942], [5.26, 0.298, 22.134], [10.444, 0.177, 18.656], [5.054, 4.163, 18.292], [5.257, 5.548, 22.135], [10.238, 5.398, 16.346], [7.008, 9.684, 22.428], [1.662, 1.318, 18.245], [1.76, 7.019, 23.522], [5.227, 2.769, 19.73], [7.068, 9.388, 20.308], [6.878, 0.393, 17.496], [8.757, 0.297, 22.139], [5.042, 6.794, 18.205], [5.259, 1.769, 23.522], [9.08, 9.156, 18.151], [8.758, 1.77, 23.524], [5.257, 7.019, 23.524], [7.006, 5.873, 23.948], [3.445, 4.17, 20.322], [3.441, 0.186, 18.458], [6.987, 4.02, 20.282], [0.009, 0.622, 23.949], [1.759, 1.771, 23.522], [0.107, 6.855, 19.954], [8.76, 4.009, 18.209], [1.747, 7.985, 19.876], [7.006, 4.435, 22.424], [0.002, 9.434, 20.313], [0.009, 4.435, 22.423], [3.521, 1.665, 19.924], [6.858, 1.622, 19.358], [8.83, 6.627, 18.328], [8.734, 8.05, 19.856], [1.761, 5.549, 22.132], [10.49, 5.343, 18.417], [3.504, 8.313, 23.894], [8.757, 3.023, 21.94], [2.088, 8.256, 16.506], [0.404, 8.21, 15.594], [6.63, 1.302, 15.719], [6.925, 5.46, 18.501], [8.228, 3.783, 15.674], [7.067, 6.234, 16.236], [1.145, 2.45, 12.201], [3.102, 0.804, 11.87], [3.384, 6.553, 10.56], [4.882, 1.364, 17.642], [3.587, 3.364, 11.77], [4.388, 1.017, 15.213], [1.763, 5.217, 14.562], [8.844, 1.245, 17.904], [5.453, 7.78, 16.327], [7.377, 10.145, 13.484], [8.929, 7.65, 16.441], [1.899, 6.767, 18.025], [3.42, 7.066, 15.631]]}, "structure_after_r2SCAN": {"cell_angstrom": [10.5, 10.5, 29.0], "elements": "Si O O O O O O O O O Si Si O Si O O O O O Si O O Si Si Si O O Si O O O O O Si Si Si Si O O O Si O Si O O Si O Si O O O O O O O Si Si O O Si O Si Si O O Si O O O O O Si Hf Hf O Hf Hf O O O Hf O Hf O O O O O O O O O O O Hf Hf O O O O O O O O O O O Hf O O O Hf O Hf Hf O Hf O O Hf O Hf Hf O O Hf O O Hf O O Hf Hf O Hf O O O Hf O Hf O O Hf O O Y Ba O O O Ba O O Y Ba O Y Ba Y O O", "tags": "010010000000111110100001100110100011110101010110101010110010011000011110111212122212222222211122112221121221121212111212122211122111212111121221111111111111111111", "positions_angstrom": [[1.001, 0.464, 6.044], [0.809, 9.296, 9.754], [0.733, 9.462, 5.418], [10.414, 1.648, 5.703], [2.651, 8.748, 11.6], [9.079, 9.995, 8.382], [3.467, 5.588, 7.257], [7.79, 6.24, 5.056], [2.524, 7.428, 5.431], [0.857, 7.606, 7.369], [3.625, 1.691, 6.508], [9.263, 5.832, 5.639], [6.569, 1.542, 12.348], [3.957, 9.826, 11.637], [2.885, 2.097, 13.95], [7.548, 3.908, 12.033], [7.12, 6.583, 11.459], [1.061, 4.887, 7.606], [0.39, 10.318, 12.143], [0.24, 6.236, 7.999], [2.949, 3.075, 6.995], [9.174, 3.035, 7.736], [0.988, 7.881, 5.767], [7.898, 5.194, 11.089], [4.314, 3.504, 10.253], [4.939, 6.402, 5.108], [7.831, 2.153, 5.678], [0.032, 1.301, 11.552], [0.207, 6.362, 9.59], [4.55, 7.909, 7.189], [4.874, 2.109, 9.684], [6.599, 3.22, 7.736], [0.977, 0.293, 7.65], [2.572, 4.368, 7.869], [7.65, 2.336, 11.538], [0.061, 10.448, 8.912], [0.233, 6.244, 11.215], [7.437, 8.963, 10.249], [10.41, 6.859, 5.047], [5.29, 8.351, 11.791], [3.802, 6.824, 6.224], [7.811, 2.296, 9.93], [9.294, 2.764, 6.112], [8.045, 4.803, 9.512], [5.089, 1.95, 5.84], [6.357, 7.817, 10.727], [3.006, 4.073, 9.387], [7.906, 3.385, 8.713], [9.373, 5.522, 11.688], [3.947, 0.714, 7.742], [4.488, 10.121, 13.149], [9.305, 6.053, 7.263], [10.459, 1.215, 9.937], [6.349, 5.993, 7.218], [5.381, 4.619, 10.486], [2.722, 2.056, 12.346], [7.565, 9.588, 8.712], [6.233, 4.165, 5.282], [1.435, 5.476, 11.876], [6.339, 5.727, 5.612], [6.504, 0.295, 8.487], [4.97, 0.656, 9.005], [1.062, 9.057, 11.333], [2.498, 0.951, 5.597], [7.126, 8.416, 7.693], [6.422, 2.822, 6.149], [9.533, 4.225, 5.387], [0.2, 7.778, 11.777], [5.568, 7.208, 9.473], [9.1, 1.768, 12.164], [4.614, 10.024, 10.11], [5.906, 7.376, 7.924], [0.984, 1.829, 18.997], [7.952, 1.725, 18.953], [1.038, 3.305, 17.471], [8.016, 5.974, 22.707], [4.611, 7.128, 19.03], [1.012, 7.228, 21.123], [2.801, 8.41, 19.392], [1.016, -0.746, 21.318], [2.765, 8.64, 21.606], [4.515, 7.228, 21.125], [2.766, 4.464, 17.906], [-0.732, 4.824, 23.131], [2.765, 2.018, 23.078], [8.015, 4.502, 21.321], [-0.735, 7.264, 23.08], [4.513, 1.978, 21.121], [6.261, 2.016, 23.077], [6.264, 7.267, 23.082], [2.766, -0.423, 23.131], [9.731, 0.613, 19.359], [2.739, 5.851, 19.354], [6.581, 8.252, 15.353], [2.765, 3.389, 21.606], [-0.735, 8.639, 21.609], [2.642, 9.208, 15.691], [6.225, 5.918, 19.254], [-0.734, 2.016, 23.076], [6.264, -0.423, 23.136], [1.016, 1.979, 21.122], [4.697, 8.396, 17.394], [9.738, 3.115, 19.384], [2.766, 4.827, 23.134], [0.93, 8.367, 17.511], [8.014, 7.229, 21.125], [4.517, -0.747, 21.317], [9.777, -0.774, 17.947], [4.319, 3.152, 17.444], [4.514, 4.503, 21.318], [9.443, 4.571, 15.579], [6.265, 8.639, 21.611], [0.96, 0.392, 17.479], [1.017, 5.974, 22.705], [4.508, 1.742, 18.926], [6.333, 8.388, 19.46], [6.399, -0.691, 17.05], [8.014, -0.748, 21.322], [4.334, 5.791, 17.388], [4.516, 0.724, 22.705], [8.196, 8.336, 17.406], [8.015, 0.725, 22.706], [4.514, 5.974, 22.707], [6.263, 4.828, 23.131], [2.71, 3.158, 19.476], [2.7, -0.778, 17.805], [6.24, 3.024, 19.452], [-0.734, -0.423, 23.132], [1.016, 0.726, 22.705], [-0.552, 5.82, 19.034], [8.02, 3.069, 17.416], [1.05, 6.967, 19.039], [6.264, 3.39, 21.606], [-0.732, 8.372, 19.499], [-0.734, 3.39, 21.606], [2.74, 0.662, 19.265], [6.223, 0.592, 18.745], [8.065, 5.724, 17.521], [7.965, 7.091, 19.049], [1.018, 4.504, 21.315], [9.661, 4.332, 17.606], [2.761, 7.268, 23.077], [8.014, 1.978, 21.123], [1.475, 7.49, 15.662], [-0.28, 7.436, 14.912], [6.129, 0.479, 15.458], [6.19, 4.466, 17.682], [7.355, 2.952, 14.784], [6.347, 5.339, 15.412], [1.105, 2.381, 12.099], [2.978, 0.718, 11.514], [3.782, 6.146, 11.861], [4.216, 0.423, 17.236], [3.587, 3.274, 11.728], [3.908, 0.473, 15.003], [1.043, 4.314, 14.166], [8.248, 0.359, 17.272], [4.83, 6.943, 15.591], [7.106, 9.794, 13.318], [8.24, 6.69, 15.608], [1.42, 5.904, 17.043], [2.868, 6.453, 14.616]]}, "run_times": ["melt and quench of 2 cells with the learned potential PET-MAD, 64 runs (162 atoms): 2,029 to 4,530 s each on 4 vCPUs (AMD EPYC, Intel Xeon).", "r²SCAN relaxation, 128 runs (162 atoms): 105 to 1,453 s each on 16 vCPUs (AMD EPYC, Intel Xeon).", "HSE06 single point, 4 runs (162 atoms): 361 to 460 s each on 16 vCPUs (AMD EPYC)."]}